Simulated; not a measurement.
{"formula": "BiNbO4", "space_group": "Cmc2_1", "property": "Seebeck coefficient against doping and temperature", "of": {"carriers": "holes"}, "method": {"name": "Boltzmann equation at a constant relaxation time, on HSE06's bands with spin–orbit coupling, as our own script fitted them to its levels and r²SCAN's", "program": "The DFT code and BoltzTraP2 26.3.1"}, "notes": ["BoltzTraP2 interpolated the bands from 291 k-points that symmetry leaves distinct, and misses further points near the edges by about 1 meV.", "Each mass is that of one parabolic band with as many holes and the same conductivity or Seebeck coefficient.", "The values without an axis are for grains of all orientations side by side.", "While one sign of carrier conducts, the coefficient depends on how the relaxation time changes with energy, and not on its length. The second set of values has scattering in proportion to the density of states, which in doped crystals missed measurements by more, nearly always falling short, and sometimes had the wrong sign.", "Doping only moves the Fermi level in the static crystal's bands, which is crude at 10²¹ per cm³. Phonon drag and polarons are left out, and whether the crystal can be so doped or so heated isn't calculated.", "The remaining notes are on the crystal's structure and ground state.", "With spin–orbit coupling a gap in r²SCAN is usually too narrow, so it needn't be nearer the real one than the gap without."], "caution": "Some of these results are doubtful; see the notes after them.", "structure": {"cell": {"a": 3.915, "b": 15.102, "c": 5.645}, "sites": [["Bi", "4a", 0, 0.1923, 0], ["Nb", "4a", 0, 0.4178, 0.0448], ["O", "4a", 0, 0.0933, 0.5827], ["O", "4a", 0, 0.3008, 0.2763], ["O", "4a", 0, 0.3242, 0.8064], ["O", "4a", 0, 0.4804, 0.3631]], "relaxed_in": "r²SCAN", "starting_structure": "a calculated one from the Open Quantum Materials Database"}, "values": {"net_doping_per_cm3": [1e+18, 1e+19, 1e+20, 1e+21], "seebeck_coefficient_microvolt_per_K": {"300 K": [695, 498, 304, 151], "600 K": [809, 611, 414, 225], "900 K": [845, 647, 449, 251]}, "seebeck_coefficient_with_scattering_by_density_of_states_microvolt_per_K": {"300 K": [623, 425, 232, 73], "600 K": [742, 543, 347, 172], "900 K": [810, 612, 414, 227]}, "seebeck_coefficient_by_axis_microvolt_per_K": {"a": {"300 K": [692, 494, 300, 144], "600 K": [799, 601, 404, 214], "900 K": [833, 635, 437, 239]}, "b": {"300 K": [681, 483, 289, 130], "600 K": [788, 589, 392, 205], "900 K": [828, 630, 432, 236]}, "c": {"300 K": [725, 528, 337, 202], "600 K": [860, 662, 465, 272], "900 K": [889, 691, 493, 293]}}, "conductivity_over_relaxation_time_1e18_per_ohm_m_s": {"300 K": [0.012, 0.12, 1.1, 9.7], "600 K": [0.0094, 0.094, 0.94, 9.0], "900 K": [0.0083, 0.083, 0.83, 8.0]}, "conductivity_over_relaxation_time_by_axis_1e18_per_ohm_m_s": {"a": {"300 K": [0.028, 0.28, 2.8, 23], "600 K": [0.022, 0.22, 2.2, 20], "900 K": [0.018, 0.18, 1.8, 17]}, "b": {"300 K": [0.0022, 0.022, 0.21, 1.7], "600 K": [0.0015, 0.015, 0.15, 1.4], "900 K": [0.0012, 0.012, 0.12, 1.2]}, "c": {"300 K": [0.0041, 0.041, 0.4, 4.0], "600 K": [0.0049, 0.049, 0.49, 5.1], "900 K": [0.0054, 0.054, 0.54, 5.5]}}, "fermi_level_below_the_valence_band_top_eV": {"300 K": [-0.14, -0.08, -0.02, 0.06], "600 K": [-0.35, -0.24, -0.12, 0.02], "900 K": [-0.59, -0.41, -0.23, -0.04]}, "conductivity_mass_in_electron_masses": {"300 K": [2.4, 2.5, 2.5, 2.9], "600 K": [3.0, 3.0, 3.0, 3.1], "900 K": [3.4, 3.4, 3.4, 3.5]}, "seebeck_mass_in_electron_masses": {"300 K": [4.8, 4.8, 4.9, 6.2], "600 K": [5.8, 5.8, 5.8, 5.9], "900 K": [5.1, 5.1, 5.1, 4.9]}, "highest_power_factor_over_relaxation_time_1e10_W_per_m_K2_s": {"300 K": 22, "600 K": 45, "900 K": 51}, "doping_at_that_power_factor_per_cm3": {"300 K": 1e+21, "600 K": 1e+21, "900 K": 1e+21}, "seebeck_coefficient_at_that_power_factor_microvolt_per_K": {"300 K": 151, "600 K": 225, "900 K": 251}, "gap_of_these_bands_eV": 3.44}, "ground_state": {"method": "r²SCAN", "program": "dft", "energy_above_hull_meV_per_atom": 25, "magnetic_order": "none"}, "notes_on_the_results": {"notes": ["The bands are r²SCAN's, corrected by a fit to HSE06's own levels at 42 k-points. Near the edges the fit misses a point that is left out of it by about 5 meV, on average.", "The bands have a gap of 3.44 eV, against a gap of 2.61 eV in r²SCAN with spin–orbit coupling.", "Within 0.3 eV of their top, the valence bands have maxima at a point near k = (0.47, 0.01, 0) (2 valleys), at a point near k = (0.06, 0, 0.32) (2 valleys, 0.09 eV lower), at a point near k = (0.52, 0.08, 0.25) (one valley, with one spin, 0.11 eV lower), at the zone-boundary point k = (0.5, 0.5, 0.5) (one valley, with one spin, 0.12 eV lower) and further off at other points. Here k is in the reciprocal axes of the conventional cell. Valleys with a barrier of under 15 meV between them count as one. Where the coupling parts the spins, a valley that is named for a point may lie beside it.", "The highest power factor is sought among the dopings of 10¹⁷ to 10²¹ per cm³ that give the coefficient the carriers' own sign, and leave the Fermi level within 0.5 eV of the gap. At 300, 600 and 900 K it is still rising at one of those limits.", "The remaining notes are on the crystal's structure and ground state.", "The crystal lies 25 meV per atom above another structure of this formula, a measured one (COD 1532718) in space group Pnna.", "Without spin–orbit coupling, a wide gap in r²SCAN of an oxide of Bi is typically within about 10% of the measured edge of absorption."], "on_the_method": {"known_error": "In our only tests with gaps over 1 eV in r²SCAN, on three oxides and TiCoSb, whose gaps reach 2.2 eV, it fell short of all 14 measured coefficients, typically by a third."}}, "run_times": {"this_property": ["r²SCAN+SOC single point with band energies, 7 runs (12 atoms, 48 k-points): from 10 s (bands at 12 k-points) to 29 s (bands at 92 k-points) on 16 vCPUs (AMD EPYC), summing to 2.2 min.", "Gaussian-process model of a hybrid's correction to the bands, 3 runs: 2 to 3 s each on 4 vCPUs, summing to 8 s.", "HSE06+SOC single point with band energies, 2 runs (12 atoms, 36 k-points, light settings): 2.3 min (bands at 12 k-points) and 2.9 min (bands at 18 k-points) on 16 vCPUs (AMD EPYC).", "BoltzTraP2, band interpolation and Boltzmann transport (12 atoms, 20 bands, 291 irreducible k-points): 9 s on 4 vCPUs (AMD EPYC).", "BoltzTraP2, band interpolation and search for valleys (12 atoms, 20 bands, 291 irreducible k-points): 4 s on 4 vCPUs (AMD EPYC).", "Together these used 2.0 vCPU-hours."]}}